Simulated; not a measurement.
{"formula": "Bi2NiGaO6", "space_group": "R3", "property": "effective masses", "method": {"name": "r²SCAN+U without spin–orbit coupling or phonons, as the bare bands' conductivity masses, averaged over each edge's carriers at 300 K", "program": "The DFT code and BoltzTraP2 26.3.1"}, "notes": ["A carrier's mass is the harmonic mean over directions.", "The distance to the next band is the least at one k-point, among the states within 0.1 eV of the edge.", "The masses are averaged over magnetic domains.", "The moments are held in their order, which a real crystal may have lost at 300 K. Another order, even of nearly the same energy, can halve or double a heavy mass.", "These masses can depend strongly on the U, and with the same U two codes differed by a quarter in one of our tests. Real carriers in such a crystal may hop as small polarons, which are left out.", "The remaining notes are on the crystal's structure and ground state.", "In our tests on oxides of divalent Mn or Ni, the gap in r²SCAN with a U was mostly too narrow, by up to 1.8 eV.", "r²SCAN+U can choose the wrong magnetic order, or give one to a crystal that really has none."], "caution": "Some of these results are doubtful; see the notes after them.", "structure": {"cell": {"a": 5.507, "c": 13.96}, "sites": [["Bi", "3a", 0, 0, 0], ["Bi", "3a", 0, 0, 0.4935], ["Ni", "3a", 0, 0, 0.216], ["Ga", "3a", 0, 0, 0.7169], ["O", "9b", 0.0813, 0.7203, 0.2852], ["O", "9b", 0.0963, 0.3469, 0.7818]], "relaxed_in": "r²SCAN+U (U = 2.4 eV on Ni)", "starting_structure": "a calculated one from the Alexandria database"}, "values": {"electron_mass_mₑ": 4.0, "electron_masses_by_direction_mₑ": {"in the ab plane": 4.2, "along c": 3.8}, "electron_density_of_states_mass_mₑ": 5.5, "effective_density_of_conduction_states_at_300_K_per_cm3": 3.2e+20, "distance_to_the_next_conduction_band_of_its_spin_eV": 3.07, "hole_mass_mₑ": 4.8, "hole_masses_by_direction_mₑ": {"in the ab plane": 8.3, "along c": 2.6}, "hole_density_of_states_mass_mₑ": 10, "effective_density_of_valence_states_at_300_K_per_cm3": 8.3e+20, "distance_to_the_next_valence_band_of_its_spin_eV": 0.01}, "ground_state": {"method": "r²SCAN+U", "program": "dft", "energy_above_hull_meV_per_atom": 91, "magnetic_order": "antiferromagnetic", "kind_of_order_is_decided_in_this_method": false}, "notes_on_the_results": {"notes": ["The gap of these bands, 0.39 eV, is well under HSE06's, 1.03, but HSE06 can overstate the gaps of such compounds, so either may be the nearer.", "The real crystal may be a metal, without these band edges.", "The magnetic cell is twice as large as the crystal's primitive cell. That folds the bands, so the next band can be the same one, brought from another wavevector.", "The remaining notes are on the crystal's structure and ground state.", "The magnetic order is undecided, since the states that were compared may fill their orbitals differently."], "on_the_method": {"known_error": "We have no test on magnets or on bands as narrow as its electrons' and holes', whose masses depend strongly on the functional and the U, and whose real carriers often hop as small polarons."}}, "run_times": {"this_property": ["r²SCAN+U single point with band energies, 6 runs (20 atoms, 168 k-points, spin-polarised): from 29 s (bands at 2 k-points) to 2.5 min (bands at 320 k-points) on 16 vCPUs (AMD EPYC), summing to 8.8 min.", "BoltzTraP2, band interpolation and Boltzmann transport (20 atoms, 10 bands, 658 irreducible k-points): 15 s on 4 vCPUs (AMD EPYC).", "Together these used 2.4 vCPU-hours."]}}